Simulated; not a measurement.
{"formula": "Rh2Ga9", "space_group": "Pc", "property": "phonon-limited electrical resistivity", "method": {"name": "Harmonic phonons and their coupling to the electrons by linear response in PBEsol, without spin–orbit coupling, and then the Boltzmann equation, whose result our own script scales to the converged plasma energy", "program": "dft", "known_error": "In our tests on 16 compounds, which were without spin–orbit coupling, it gave 0.45 to 1.6 times the measured resistivities, and typically 0.75 times."}, "notes": ["The mesh of phonons stands for a supercell 11 Å wide. The electrons' smearing of 0.4 eV, with which the phonons were calculated, can hide a weak charge-density wave. For the sums over the Fermi surface, the phonons and their coupling were interpolated onto a much denser mesh.", "The resistivity that is given without an axis is the inverse of the conductivity's mean over directions, the mean free path is a mean too, and the plasma energy a root mean square.", "In our tests on 19 superconductors, which were without spin–orbit coupling, λ in PBEsol missed the value inferred from experiment by a factor of 1.4 on average.", "It's in PBEsol since the DFT code's linear response in r²SCAN, as we've set it up, could have outlasted the time that we give a run."], "caution": "Some of these results are doubtful; see the notes after them.", "values": {"resistivity_300K_microohm_cm": 67, "principal_resistivity_300K_microohm_cm": [54, 63, 97], "directions_of_principal_resistivity": ["at 4° to a", "along c", "along b"], "resistivity_rise_300K_percent_per_K": 0.35, "resistivity_77K_microohm_cm": 13, "resistivity_of_8nm_wire_along_best_of_three_axes_300K_microohm_cm": 77, "current_weighted_mean_free_path_300K_nm": 4.3, "drude_lifetime_300K_fs": 7.4, "electronic_thermal_conductivity_by_wiedemann_franz_300K_W_per_m_K": 11, "plasma_energy_eV": 3.1, "principal_plasma_energy_eV": [2.6, 3.2, 3.5], "directions_of_principal_plasma_energy": ["along b", "at 8° to c", "at 11° to a"], "root_mean_square_fermi_speed_1e6_m_per_s": 0.5, "states_of_both_spins_at_fermi_level_per_eV_per_atom": 0.24, "electron_phonon_coupling_lambda": 0.53, "transport_electron_phonon_coupling": 0.54, "phonon_energy_below_which_half_of_the_transport_coupling_lies_meV": 11, "phonon_energy_below_which_half_of_the_resistivity_at_77K_lies_meV": 9.0}, "structure": {"cell": {"a": 6.428, "b": 6.39, "c": 8.739, "beta": 93.5}, "sites": [["Rh", "2a", 0, 0.114, 0], ["Rh", "2a", 0.4837, 0.3795, 0.3381], ["Ga", "2a", 0.1477, 0.4384, 0.1545], ["Ga", "2a", 0.1454, 0.2499, 0.4391], ["Ga", "2a", 0.3431, 0.2515, 0.8887], ["Ga", "2a", 0.3626, 0.0611, 0.1712], ["Ga", "2a", 0.5502, 0.3772, 0.6236], ["Ga", "2a", 0.6323, 0.03, 0.4658], ["Ga", "2a", 0.8046, 0.2221, 0.2296], ["Ga", "2a", 0.8216, 0.4321, 0.8977], ["Ga", "2a", 0.9774, 0.1664, 0.7049]], "relaxed_in": "r²SCAN", "starting_structure": "a measured one from the Crystallography Open Database"}, "ground_state": {"method": "r²SCAN", "program": "dft", "energy_above_hull_meV_per_atom": 5, "magnetic_order": "none"}, "notes_on_the_results": {"notes": ["The values aren't for the structure given, but for the one to which it relaxes again in PBEsol, where its volume is 1.3% smaller and its atoms move by up to 0.15 Å.", "In μΩ cm, the resistivity is 1207 times the transport coupling, λ_tr, over the square of the plasma energy in eV, times 0.98 for how fully 300 K excites the phonons, and times 1.03 for the rest: the current favours the states that scatter least, and the bands change within kT of the Fermi level. The rise with temperature and the value at 77 K are by Ziman's formula, which at 77 K lay 10 to 80% above the full Boltzmann equation in our tests.", "The wire is a square one along a, the best of three directions at right angles, whose walls scatter every electron diffusely. Wires in other directions may differ: in our two tests on cubic metals, they gave up to 7% more in NiAl, and about twice as much in ReO₃.", "The mean free path isn't scaled to the converged plasma energy, and its convergence with the mesh for the Fermi surface wasn't checked. With an eighth of the points on the mesh for the Fermi surface, the resistivity comes out within 1%, and the wire's differs by under 1%. The full mesh's density of states is within 3% of the converged one. The phonons' own mesh wasn't refined. At q = (0, 0, 0.5), q = (0, 0.5, 0), q = (0, 0.5, 0.5), q = (0.5, 0, 0), q = (0.5, 0.5, 0) and q = (0.5, 0.5, −0.5) in the reciprocal axes of the cell that is given, where a distortion would double the primitive cell, the phonons are merely interpolated, so an instability there could be missed."]}, "run_times": {"this_property": ["PBEsol single point (22 atoms, 30 k-points): 18 s on 4 vCPUs (AMD EPYC).", "PBEsol single point (22 atoms, 280 k-points): 34 s on 16 vCPUs (AMD EPYC).", "PBEsol relaxation (22 atoms, 120 k-points, 7 steps): 41 s on 16 vCPUs (AMD EPYC).", "PBEsol DFPT electron–phonon coupling with its ground state, Boltzmann resistivity and Eliashberg equations (22 atoms, 108 k-points, 4-point q-mesh, 2,048-point fine k- and q-mesh): 6.6 h on 60 vCPUs (Intel Xeon).", "Together these used 396 vCPU-hours."]}}